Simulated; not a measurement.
{"formula": "Cs3Cu2HgF9", "space_group": "C2", "property": "orbital make-up of the electronic states", "method": {"name": "r²SCAN+U (U = 3 eV on Cu), with Löwdin's projections of the states", "program": "our DFT code", "known_error": "In our tests on eleven compounds of Cr to Ni, VASP's U, which acts on other orbitals than our DFT code's, gave the d states 1 to 9 points more of the valence edge, in one made the lowest empty state another band's, and moved the d states' centre up by up to 0.4 eV and the anion's p down by up to 0.6 in the five where those were compared, while another choice of orbitals often changes a share by 10 to 60% of itself."}, "notes": ["Our DFT code projects the states on free atoms' orbitals, made orthogonal by Löwdin's method, and our own script averages over energy, so counts and shares are approximate.", "A shell's centre is the mean energy of the middle 80% of its filled states, over all its element's atoms, and its marks are the means around their 10% and 90% points. Its count includes its share of the bonds, so a formally empty shell has one too.", "What a shell has below the lowest energy that is counted, as in the 2s bands of N, O and F, is left out, so its count can be short.", "Energies are from the valence-band top, and states are counted down to −12 eV, or −17 for Cs 5p and Hg 5d. A shell may have gaps between its marks, so its centre is a mean and needn't be a level. Weight in a distant band can pull a mark far out, and the centre too.", "The U lowers the filled states of the shell that it acts on and raises the empty ones, so these figures depend on its size.", "The shares of the highest filled and the lowest empty state are means over any states that are degenerate with them. Those within 0.3 eV can differ, since a flatter band nearby can outweigh that state.", "The rest of the states lies in shells that aren't named, such as most elements' outer s, or in no orbital, as between the atoms. Most metals' empty p shells aren't projected on, so their neighbours' counts and shares take in part of that weight.", "The empty d shell of Cs isn't projected on, so the other atoms' shares take in part of that weight.", "These states are calculated without spin–orbit coupling, which would split Cs 5p and Hg 5d.", "The remaining notes are on the crystal's structure and ground state.", "In our tests on five chlorides and bromides, the gap in r²SCAN with a U was up to 1.5 eV too narrow. We have tested no fluoride, whose gap may be several eV too narrow.", "r²SCAN+U can choose the wrong magnetic order, or give one to a crystal that really has none.", "With a U, an order of the d orbitals can distort a crystal far more than it really does."], "caution": "The crystal's structure or ground state is in some doubt; see the notes after the results.", "structure": {"cell": {"a": 10.522, "b": 6.285, "c": 7.592, "beta": 93.22}, "sites": [["Cs", "2a", 0, 0, 0], ["Cs", "4c", 0.1709, 0.4916, 0.6729], ["Cu", "4c", 0.156, 0.4917, 0.1678], ["Hg", "2b", 0, 0.9807, 0.5], ["F", "2a", 0, 0.5107, 0], ["F", "4c", 0.0783, 0.2383, 0.331], ["F", "4c", 0.0861, 0.7117, 0.3125], ["F", "4c", 0.1869, 0.9953, 0.6791], ["F", "4c", 0.2315, 0.2951, 0.0213]], "relaxed_in": "r²SCAN+U (U = 3 eV on Cu)", "starting_structure": "a calculated one from the Alexandria database"}, "values": {"filled_shells": {"Cs 5p": {"electrons_per_atom": 6.0, "centre_eV": -5.17, "lower_mark_eV": -5.8, "upper_mark_eV": -3.2}, "Cu 3d": {"electrons_per_atom": 9.1, "centre_eV": -2.81, "lower_mark_eV": -5.0, "upper_mark_eV": -0.9}, "Hg 5d": {"electrons_per_atom": 9.9, "centre_eV": -4.37, "lower_mark_eV": -5.6, "upper_mark_eV": -1.7}, "F 2p": {"electrons_per_atom": 5.7, "centre_eV": -2.27, "lower_mark_eV": -4.9, "upper_mark_eV": -1.0}}, "shares_within_0.3_eV_of_the_valence_band_top_percent": {"F 2p": 54, "Cu 3d": 33, "Hg 5d": 10, "the rest": 3}, "shares_within_0.3_eV_of_the_conduction_band_bottom_percent": {"Cu 3d": 65, "F 2p": 18, "the rest": 17}, "shares_of_the_highest_filled_state_percent": {"F 2p": 54, "Cu 3d": 33, "Hg 5d": 11, "the rest": 2}, "shares_of_the_lowest_empty_state_percent": {"Cu 3d": 61, "F 2p": 16, "the rest": 23}}, "ground_state": {"method": "r²SCAN+U", "program": "our DFT code", "energy_above_hull_meV_per_atom": 22, "magnetic_order": "antiferromagnetic"}, "notes_on_the_results": {"notes": ["The highest energy at which Cs 5p holds most of the states is −4.93 eV, with no empty range between that and the next filled states.", "The remaining notes are on the crystal's structure and ground state.", "The crystal's relaxation began in space group P-3m1 with 15 atoms in the primitive cell, and didn't keep that symmetry.", "The electrons with a U may settle in several states, and this is the lowest that a search found in this cell."]}, "run_times": {"this_property": ["Our DFT code, r²SCAN+U single point with density of states (30 atoms, 48 k-points, 432-point k-mesh for the density of states, spin-polarised): 9.2 min on 16 vCPUs (Intel Xeon)."]}}